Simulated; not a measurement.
{"formula": "Fe3Ga", "space_group": "I4/mmm", "property": "electric field gradients and quadrupole couplings", "method": {"name": "r²SCAN", "program": "dft", "known_error": "In our tests on 74 crystals, none a known magnet or with a U, 83 quadrupole couplings lay typically 10% from the measured ones, but small ones can be far off, and in four salts with nearly degenerate d orbitals Fe's Mössbauer splittings were mostly 1.6 to 3 times too large."}, "notes": ["The gradients are for atoms at rest. Vzz is the tensor's principal value of largest size. A coupling is the size of eQVzz/h, for the isotope's tabulated quadrupole moment Q (Stone, IAEA, INDC(NDS)-0833, 2021). A site's number counts its element's sites in the structure's order.", "The gradients are those of the magnetic state, whose order, uneven filling of the orbitals or slight distortion can give a site a gradient or an asymmetry that the structure's symmetry forbids. Where it makes a site's atoms differ, the largest is given. An NQR line leaves out the hyperfine field of that order, which would split it.", "The remaining notes are on the crystal's structure and ground state.", "r²SCAN puts the magnetic metals Cr, Fe and Co too low in energy beside many of their compounds, so one that has been made can seem unstable, most of all where that element is among its competing phases.", "r²SCAN can give a metal moments that are too large, or that the real one lacks, and can choose the wrong order."], "caution": "Some of these results are doubtful; see the notes after them.", "structure": {"cell": {"a": 3.822, "c": 6.654}, "sites": [["Fe", "2a", 0, 0, 0], ["Fe", "4d", 0, 0.5, 0.25], ["Ga", "2b", 0, 0, 0.5]], "relaxed_in": "r²SCAN", "starting_structure": "a calculated one from the Open Quantum Materials Database"}, "values": {"sites": {"Fe1": {"Vzz_1e21_V_per_m2": -1.73, "asymmetry": 0.0}, "Fe2": {"Vzz_1e21_V_per_m2": 2.71, "asymmetry": 0.0}, "Ga": {"Vzz_1e21_V_per_m2": 0.61, "asymmetry": 0.0, "Vzz_axis": "along c", "isotope": "69Ga", "quadrupole_coupling_size_MHz": 2.53, "highest_NQR_line_MHz": 1.27}}}, "ground_state": {"method": "r²SCAN", "program": "dft", "energy_above_hull_meV_per_atom": 40, "magnetic_order": "ferromagnetic"}, "notes_on_the_results": {"notes": ["By Löwdin's projections, Ga's p orbital along the axis of Vzz holds 0.99 electrons, and the two across it 0.99 each on average. These counts move charge from anions to cations, so they compare only between sites with like neighbours, and to about 0.03 electron. In our tests an imbalance of under 0.2 electron followed the gradient poorly.", "At Fe1 and Fe2, a coarser mesh of k-points may change the gradient by up to a quarter, or by 0.04 × 10²¹ V/m² where it is small.", "The remaining notes are on the crystal's structure and ground state.", "The crystal lies 40 meV per atom above another structure of this formula, a measured one (COD 1525358) in space group Pm-3m."]}, "run_times": {"this_property": ["r²SCAN single point with electric field gradients, 2 runs (4 atoms, spin-polarised): 31 s (8,192 k-points) and 79 s (21,296 k-points) on 16 vCPUs (AMD EPYC).", "r²SCAN single point (4 atoms, 4,500 k-points, spin-polarised): 50 s on 4 vCPUs (AMD EPYC).", "Together these used 33 vCPU-minutes."]}}